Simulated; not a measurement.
{"series": "Ions by the loss of I from CBr₄₋ₙIₙ, in the gas", "what_changes": "the number of Br ligands that I replaces, n", "about": "These values are gathered from the members' own records, and the series may have further members that aren't given here. A pair of members is compared in the methods that have both. The methods disagree on it if two put it in opposite orders, each by more than any stated margin, and it's otherwise too close to tell if one is within that margin. Signs are counted likewise. A percentage is null where the mean size is within the margin. Agreement between methods doesn't show that they're right.", "quantities": [{"quantity": "the threshold at 0 K of dissociative attachment, with the electron on what is lost, in eV", "methods_and_checks": ["A threshold is the least energy that an electron has to bring for the parts at rest, with no barrier or resonance calculated, and a negative one means that the step gives out energy. Single points in PySCF, in a triple-zeta basis with diffuse functions (quadruple zeta for CCSD(T)), on ωB97X-D3(BJ) structures, with a shared spin–orbit shift and, unless the value is vertical, zero-point energy. A member may never have been made. Each ion has the lowest form that any start reached. Other isomers weren't searched for, and may lie lower. Thresholds of attachment aren't checked against measurements."], "members": [{"member": "e⁻ + CBr3I → CBr3 + I⁻", "ωB97M-V": -1.32, "PBE0-D3(BJ)": -1.41, "r²SCAN-D4": -1.56, "B2GP-PLYP-D3(BJ)": -1.23, "CCSD(T)": -1.29}, {"member": "e⁻ + CBr2I2 → CBr2I + I⁻", "ωB97M-V": -1.34, "PBE0-D3(BJ)": -1.43, "r²SCAN-D4": -1.6, "B2GP-PLYP-D3(BJ)": -1.23, "CCSD(T)": -1.32}, {"member": "e⁻ + CBrI3 → CBrI2 + I⁻", "ωB97M-V": -1.36, "PBE0-D3(BJ)": -1.45, "r²SCAN-D4": -1.64, "B2GP-PLYP-D3(BJ)": -1.24, "CCSD(T)": -1.35}, {"member": "e⁻ + CI4 → CI3 + I⁻", "ωB97M-V": -1.38, "PBE0-D3(BJ)": -1.47, "r²SCAN-D4": -1.68, "B2GP-PLYP-D3(BJ)": -1.25, "CCSD(T)": -1.39}], "agreement": {"margin": 0.05, "all methods": {"on_each_member's_sign": {"agree": 4, "disagree": 0}, "on_each_pair's_order": {"agree": 0, "disagree": 0, "too_close_to_tell": 6}}, "PBE0-D3(BJ) against ωB97M-V": {"on_each_member's_sign": {"agree": 4, "disagree": 0}, "on_each_pair's_order": {"agree": 1, "disagree": 0, "too_close_to_tell": 5}, "mean_difference": -0.09, "mean_absolute_difference_as_percent_of_the_mean_size": 6.7, "mean_absolute_difference_in_changes_between_members_as_percent_of_their_mean_size": null}, "r²SCAN-D4 against ωB97M-V": {"on_each_member's_sign": {"agree": 4, "disagree": 0}, "on_each_pair's_order": {"agree": 1, "disagree": 0, "too_close_to_tell": 5}, "mean_difference": -0.27, "mean_absolute_difference_as_percent_of_the_mean_size": 20.0, "mean_absolute_difference_in_changes_between_members_as_percent_of_their_mean_size": null}, "B2GP-PLYP-D3(BJ) against ωB97M-V": {"on_each_member's_sign": {"agree": 4, "disagree": 0}, "on_each_pair's_order": {"agree": 0, "disagree": 0, "too_close_to_tell": 6}, "mean_difference": 0.113, "mean_absolute_difference_as_percent_of_the_mean_size": 8.3, "mean_absolute_difference_in_changes_between_members_as_percent_of_their_mean_size": null}, "CCSD(T) against ωB97M-V": {"on_each_member's_sign": {"agree": 4, "disagree": 0}, "on_each_pair's_order": {"agree": 1, "disagree": 0, "too_close_to_tell": 5}, "mean_difference": 0.0125, "mean_absolute_difference_as_percent_of_the_mean_size": 1.3, "mean_absolute_difference_in_changes_between_members_as_percent_of_their_mean_size": null}}}, {"quantity": "the threshold at 0 K of dissociative ionisation, in eV", "methods_and_checks": ["A threshold is the least energy that an electron has to bring for the parts at rest, with no barrier or resonance calculated, and a negative one means that the step gives out energy. Single points in PySCF, in a triple-zeta basis with diffuse functions (quadruple zeta for CCSD(T)), on ωB97X-D3(BJ) structures, with a shared spin–orbit shift and, unless the value is vertical, zero-point energy. A member may never have been made. Each ion has the lowest form that any start reached. Other isomers weren't searched for, and may lie lower. The check that follows covers only the members that are marked as within it. On 16 measured thresholds of dissociative ionisation (of halomethanes, three hydrides and three carbonyls), ωB97M-V is off by a mean of 0.25 eV (2.1%), which passes the limit of 3% that was set beforehand, as do its trends."], "members": [{"member": "e⁻ + CBr3I → CBr3⁺ + I + 2 e⁻", "note": "It's within the check.", "ωB97M-V": 9.39, "PBE0-D3(BJ)": 9.38, "r²SCAN-D4": 9.23, "B2GP-PLYP-D3(BJ)": 9.43, "CCSD(T)": 9.48}, {"member": "e⁻ + CBr2I2 → CBr2I⁺ + I + 2 e⁻", "note": "It's within the check.", "ωB97M-V": 9.27, "PBE0-D3(BJ)": 9.24, "r²SCAN-D4": 9.06, "B2GP-PLYP-D3(BJ)": 9.27, "CCSD(T)": 9.3}, {"member": "e⁻ + CBrI3 → CBrI2⁺ + I + 2 e⁻", "note": "It's within the check.", "ωB97M-V": 9.17, "PBE0-D3(BJ)": 9.11, "r²SCAN-D4": 8.9, "B2GP-PLYP-D3(BJ)": 9.14, "CCSD(T)": 9.15}, {"member": "e⁻ + CI4 → CI3⁺ + I + 2 e⁻", "note": "It's within the check.", "ωB97M-V": 9.07, "PBE0-D3(BJ)": 8.99, "r²SCAN-D4": 8.76, "B2GP-PLYP-D3(BJ)": 9.01, "CCSD(T)": 9.01}], "agreement": {"margin": 0.05, "all methods": {"on_each_member's_sign": {"agree": 4, "disagree": 0}, "on_each_pair's_order": {"agree": 6, "disagree": 0}}, "PBE0-D3(BJ) against ωB97M-V": {"on_each_member's_sign": {"agree": 4, "disagree": 0}, "on_each_pair's_order": {"agree": 6, "disagree": 0}, "mean_difference": -0.045, "mean_absolute_difference_as_percent_of_the_mean_size": 0.5, "mean_absolute_difference_in_changes_between_members_as_percent_of_their_mean_size": 22.6}, "r²SCAN-D4 against ωB97M-V": {"on_each_member's_sign": {"agree": 4, "disagree": 0}, "on_each_pair's_order": {"agree": 6, "disagree": 0}, "mean_difference": -0.237, "mean_absolute_difference_as_percent_of_the_mean_size": 2.6, "mean_absolute_difference_in_changes_between_members_as_percent_of_their_mean_size": 48.1}, "B2GP-PLYP-D3(BJ) against ωB97M-V": {"on_each_member's_sign": {"agree": 4, "disagree": 0}, "on_each_pair's_order": {"agree": 6, "disagree": 0}, "mean_difference": -0.0125, "mean_absolute_difference_as_percent_of_the_mean_size": 0.4, "mean_absolute_difference_in_changes_between_members_as_percent_of_their_mean_size": 31.1}, "CCSD(T) against ωB97M-V": {"on_each_member's_sign": {"agree": 4, "disagree": 0}, "on_each_pair's_order": {"agree": 6, "disagree": 0}, "mean_difference": 0.01, "mean_absolute_difference_as_percent_of_the_mean_size": 0.5, "mean_absolute_difference_in_changes_between_members_as_percent_of_their_mean_size": 47.2}}}, {"quantity": "the threshold at 0 K of dissociative attachment, with the electron on what remains, in eV", "methods_and_checks": ["A threshold is the least energy that an electron has to bring for the parts at rest, with no barrier or resonance calculated, and a negative one means that the step gives out energy. Single points in PySCF, in a triple-zeta basis with diffuse functions (quadruple zeta for CCSD(T)), on ωB97X-D3(BJ) structures, with a shared spin–orbit shift and, unless the value is vertical, zero-point energy. A member may never have been made. Each ion has the lowest form that any start reached. Other isomers weren't searched for, and may lie lower. Thresholds of attachment aren't checked against measurements."], "members": [{"member": "e⁻ + CBr3I → CBr3⁻ + I", "ωB97M-V": -0.68, "PBE0-D3(BJ)": -0.6, "r²SCAN-D4": -0.83, "B2GP-PLYP-D3(BJ)": -0.57, "CCSD(T)": -0.74}, {"member": "e⁻ + CBr2I2 → CBr2I⁻ + I", "ωB97M-V": -0.73, "PBE0-D3(BJ)": -0.68, "r²SCAN-D4": -0.92, "B2GP-PLYP-D3(BJ)": -0.62, "CCSD(T)": -0.8}, {"member": "e⁻ + CBrI3 → CBrI2⁻ + I", "ωB97M-V": -0.78, "PBE0-D3(BJ)": -0.75, "r²SCAN-D4": -1.0, "B2GP-PLYP-D3(BJ)": -0.66, "CCSD(T)": -0.86}, {"member": "e⁻ + CI4 → CI3⁻ + I", "ωB97M-V": -0.83, "PBE0-D3(BJ)": -0.82, "r²SCAN-D4": -1.08, "B2GP-PLYP-D3(BJ)": -0.71, "CCSD(T)": -0.92}], "agreement": {"margin": 0.05, "all methods": {"on_each_member's_sign": {"agree": 4, "disagree": 0}, "on_each_pair's_order": {"agree": 3, "disagree": 0, "too_close_to_tell": 3}}, "PBE0-D3(BJ) against ωB97M-V": {"on_each_member's_sign": {"agree": 4, "disagree": 0}, "on_each_pair's_order": {"agree": 3, "disagree": 0, "too_close_to_tell": 3}, "mean_difference": 0.0425, "mean_absolute_difference_as_percent_of_the_mean_size": 5.6, "mean_absolute_difference_in_changes_between_members_as_percent_of_their_mean_size": 46.0}, "r²SCAN-D4 against ωB97M-V": {"on_each_member's_sign": {"agree": 4, "disagree": 0}, "on_each_pair's_order": {"agree": 3, "disagree": 0, "too_close_to_tell": 3}, "mean_difference": -0.203, "mean_absolute_difference_as_percent_of_the_mean_size": 26.8, "mean_absolute_difference_in_changes_between_members_as_percent_of_their_mean_size": 66.0}, "B2GP-PLYP-D3(BJ) against ωB97M-V": {"on_each_member's_sign": {"agree": 4, "disagree": 0}, "on_each_pair's_order": {"agree": 3, "disagree": 0, "too_close_to_tell": 3}, "mean_difference": 0.115, "mean_absolute_difference_as_percent_of_the_mean_size": 15.2, "mean_absolute_difference_in_changes_between_members_as_percent_of_their_mean_size": 8.0}, "CCSD(T) against ωB97M-V": {"on_each_member's_sign": {"agree": 4, "disagree": 0}, "on_each_pair's_order": {"agree": 3, "disagree": 0, "too_close_to_tell": 3}, "mean_difference": -0.075, "mean_absolute_difference_as_percent_of_the_mean_size": 9.9, "mean_absolute_difference_in_changes_between_members_as_percent_of_their_mean_size": 20.0}}}]}